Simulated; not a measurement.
{"material": "amorphous Al₄₀Zr₃₆Ta₂₄ oxide", "family": "optical oxide films and glasses", "design": {"base": "Al", "second": "Zr", "second_percent": 36, "third": "Ta", "third_percent": 24, "fourth": null, "fourth_percent": 0}, "nominal_atomic_percent": {"Al": 13.7, "O": 65.75, "Ta": 8.22, "Zr": 12.33}, "method": "One cell of this glass, which learned potentials quenched from the melt and DFT then relaxed. One cell's values scatter about the glass's. Springs kept the hot anions from pairing. So fast a quench leaves more disorder than a real glass has, and the composition may really crystallise or unmix. VASP then calculated the cells in r²SCAN+rVV10 at one k-point, without spin. A cell counts as relaxed if no force is over 0.15 eV/Å. A learned potential proposes how the ions follow a strain or a field, and directions in which it slides are pinned. That can leave one cell's modulus a fifth too high. The moduli are Voigt's averages, an upper bound. Neighbours are counted within 1.32 times the cation's usual distance to its three nearest anions, and their means are over the cations. The mean bond length averages each kind of bond's median. The formation energy is from the elements' crystals and molecules, whose runs had their own cutoff and k-meshes, with no correction. The electrons' responses are plain r²SCAN's. The spectrum is of independent electrons on a finer mesh, with the empty bands raised by HSE06's shift. Tauc's line is fitted where α is 30,000 to 200,000 per cm, and no gap is given where it ends well below the cells' lowest transitions. The index is at 633 nm, from ε∞ in a finite field, with that spectrum's dispersion.", "check_against_measurements": {"summary": "Against measurements on dense films and bulk glasses of oxides and oxynitrides, this method's mean error, and its root-mean-square error in a change, were: density 1% low and 5% (45 cases); Young's modulus 18% low and 21% (29 cases); index 1% high and 3% (34 cases); dielectric constant κ 3% low and 37% (76 cases); Tauc gap 13% low and 23% (31 cases, and 1 with no value). Over amorphous materials of all sorts, they were 1% high and 2% for 50 bond lengths, and 1% high and 13% for 53 coordination numbers. No formation energy or thermal conductivity was compared.", "properties": {"density": {"bar": "met", "least_change_taken_as_resolved": "12%"}, "Young's modulus": {"bar": "missed, with an error in a change of 21% (23% among films), against a bar of 11% and 64% for predicting no change", "least_change_taken_as_resolved": "26%"}, "refractive index": {"bar": "missed, with an error in a change of 4.1% among films, against a bar of 3.5% and 19% for predicting no change", "least_change_taken_as_resolved": "7%"}, "dielectric constant κ": {"bar": "missed, with an error in a change of 37% (45% among films), against a bar of 15% and 90% for predicting no change", "least_change_taken_as_resolved": "57%"}, "Tauc gap": {"bar": "missed, with an error in a change of 23%, against a bar of 9% and 39% for predicting no change", "least_change_taken_as_resolved": "26%"}, "mean bond length": {"bar": "missed, with an error in a change of 2.7% among films, against a bar of 2% and 22% for predicting no change", "least_change_taken_as_resolved": "4%"}, "mean coordination number": {"bar": "missed, with an error in a change of 13% (15% among films), against a bar of 10% and 69% for predicting no change", "least_change_taken_as_resolved": "17%"}}}, "known_limit": "In the comparison with measurements, five of nine films with much La or Zr had a calculated κ of 1.6 to 1.8 times the measured one, though two of LaLuO₃ had a third too little. So a rise in κ that comes from adding either may not be real.", "atoms_in_the_cell": {"Al": 14, "O": 65, "Ta": 8, "Zr": 12}, "density_g_per_cm3": 5.457, "youngs_modulus_gpa": 117.252, "mean_coordination": 5.5, "mean_bond_length_angstrom": 1.987, "formation_energy_ev_per_atom": -3.314, "bulk_modulus_gpa": 97.39, "shear_modulus_gpa": 45.12, "failures": [], "structure_from_the_learned_potential": {"cubic_cell_side_angstrom": 10.669, "positions_angstrom": {"Al": [[1.315, 5.834, 9.176], [3.444, 3.763, 8.216], [1.258, 7.359, 4.9], [4.413, 6.377, 5.98], [0.312, 4.514, 1.287], [4.091, 7.703, 8.864], [7.195, 9.297, 4.295], [10.153, 7.277, 0.453], [5.81, 5.16, 3.133], [6.772, 6.788, 7.575], [4.099, 0.773, 10.015], [4.35, 10.474, 3.817], [9.237, 7.853, 8.342], [6.478, 4.256, 9.194]], "O": [[9.88, 2.224, 3.309], [7.517, 5.359, 2.679], [2.792, 8.715, 8.383], [2.309, 2.907, 7.05], [10.076, 0.706, 5.796], [2.515, 4.158, 4.163], [8.858, 7.54, 1.739], [2.403, 4.194, 9.634], [3.086, 9.515, 2.9], [7.96, 7.742, 4.381], [0.53, 7.352, 8.481], [5.181, 3.773, 8.09], [4.163, 10.575, 5.561], [0.001, 10.093, 2.91], [2.0, 3.963, 1.485], [8.897, 7.162, 9.953], [8.625, 6.537, 7.27], [2.856, 6.731, 1.851], [3.119, 6.445, 9.648], [5.473, 6.586, 1.665], [6.249, 1.547, 7.055], [0.14, 8.894, 0.692], [4.609, 4.06, 2.32], [1.516, 1.33, 1.838], [6.62, 6.047, 9.255], [0.949, 8.768, 5.845], [3.711, 2.176, 0.718], [7.432, 3.055, 10.183], [3.021, 7.255, 4.896], [6.282, 3.908, 4.371], [7.519, 9.222, 0.365], [4.468, 2.616, 5.931], [10.043, 9.492, 8.144], [8.899, 5.154, 4.932], [2.04, 0.276, 7.185], [7.582, 4.066, 7.694], [5.538, 9.171, 3.691], [0.168, 3.332, 5.805], [9.378, 2.359, 7.768], [7.408, 8.45, 8.205], [0.325, 4.725, 8.133], [5.082, 6.283, 4.261], [8.022, 0.515, 8.666], [5.333, 8.287, 10.031], [2.646, 10.602, 10.568], [3.25, 5.205, 6.877], [10.498, 3.192, 0.237], [8.023, 10.178, 3.014], [0.72, 5.942, 5.793], [6.039, 5.512, 6.408], [0.544, 1.44, 9.231], [4.74, 10.584, 8.424], [0.11, 7.262, 3.587], [7.978, 2.617, 5.557], [9.24, 0.599, 0.609], [5.745, 0.753, 10.663], [7.289, 2.513, 2.25], [5.294, 4.313, 10.609], [1.929, 1.456, 4.385], [9.899, 4.835, 2.564], [4.993, 7.433, 7.35], [4.566, 1.333, 3.047], [7.541, 10.236, 5.741], [0.56, 5.924, 0.219], [3.433, 1.975, 8.895]], "Ta": [[3.975, 1.044, 6.97], [8.037, 1.034, 6.745], [6.188, 3.55, 6.258], [0.189, 0.924, 4.061], [9.056, 6.489, 3.541], [1.16, 9.103, 7.634], [9.007, 9.714, 1.553], [1.774, 4.413, 5.798]], "Zr": [[0.613, 1.788, 7.225], [3.563, 5.238, 0.669], [9.404, 4.659, 6.915], [6.533, 9.93, 9.285], [1.795, 2.327, 10.56], [5.819, 2.589, 0.999], [3.053, 2.604, 2.862], [8.309, 3.539, 3.564], [9.158, 2.032, 9.849], [1.7, 10.003, 1.505], [4.099, 7.589, 3.085], [6.891, 7.198, 0.238]]}}, "structure_relaxed_by_dft": {"cubic_cell_side_angstrom": 10.641, "positions_angstrom": {"Al": [[1.307, 5.829, 9.164], [3.431, 3.755, 8.189], [1.244, 7.368, 4.901], [4.409, 6.375, 5.957], [0.315, 4.481, 1.301], [4.083, 7.687, 8.827], [7.191, 9.265, 4.293], [10.135, 7.24, 0.452], [5.792, 5.152, 3.116], [6.763, 6.777, 7.549], [4.088, 0.782, 9.978], [4.37, 10.457, 3.776], [9.221, 7.83, 8.329], [6.458, 4.224, 9.177]], "O": [[9.861, 2.209, 3.271], [7.503, 5.346, 2.668], [2.792, 8.701, 8.342], [2.217, 3.012, 7.075], [10.04, 0.715, 5.738], [2.526, 4.2, 4.122], [8.855, 7.522, 1.748], [2.398, 4.18, 9.622], [3.101, 9.507, 2.882], [7.919, 7.701, 4.386], [0.52, 7.367, 8.491], [5.164, 3.767, 8.064], [4.176, 10.516, 5.517], [0.023, 10.021, 2.876], [1.997, 3.934, 1.495], [8.866, 7.12, 9.94], [8.6, 6.526, 7.248], [2.843, 6.763, 1.806], [3.103, 6.43, 9.599], [5.449, 6.538, 1.67], [6.204, 1.514, 7.011], [0.138, 8.859, 0.652], [4.595, 4.042, 2.312], [1.509, 1.289, 1.866], [6.599, 6.013, 9.215], [0.941, 8.784, 5.834], [3.693, 2.159, 0.69], [7.407, 3.031, 10.163], [3.005, 7.244, 4.877], [6.253, 3.898, 4.357], [7.472, 9.171, 0.406], [4.407, 2.615, 5.936], [9.983, 9.486, 8.104], [8.854, 5.137, 4.933], [2.053, 0.303, 7.149], [7.551, 4.024, 7.681], [5.551, 9.15, 3.644], [0.154, 3.368, 5.77], [9.348, 2.34, 7.725], [7.395, 8.412, 8.23], [0.254, 4.744, 8.179], [5.062, 6.268, 4.248], [7.974, 0.525, 8.643], [5.301, 8.244, 10.02], [2.621, 10.587, 10.506], [3.259, 5.215, 6.848], [10.468, 3.167, 0.253], [8.042, 10.16, 3.042], [0.703, 5.972, 5.825], [6.036, 5.509, 6.385], [0.544, 1.437, 9.181], [4.749, 10.521, 8.425], [0.12, 7.24, 3.58], [7.939, 2.595, 5.547], [9.221, 0.568, 0.585], [5.725, 0.741, 0.012], [7.28, 2.489, 2.257], [5.273, 4.298, 10.579], [1.929, 1.504, 4.407], [9.877, 4.812, 2.575], [4.996, 7.437, 7.318], [4.585, 1.35, 3.019], [7.517, 10.163, 5.758], [0.569, 5.89, 0.237], [3.441, 1.963, 8.817]], "Ta": [[4.035, 1.003, 6.949], [8.03, 1.009, 6.729], [6.166, 3.546, 6.243], [0.211, 0.91, 4.005], [9.03, 6.462, 3.547], [1.151, 9.126, 7.628], [8.999, 9.664, 1.565], [1.774, 4.448, 5.76]], "Zr": [[0.617, 1.799, 7.167], [3.546, 5.232, 0.665], [9.376, 4.644, 6.91], [6.525, 9.893, 9.309], [1.781, 2.305, 10.533], [5.794, 2.569, 1.019], [3.039, 2.607, 2.875], [8.292, 3.513, 3.564], [9.139, 2.015, 9.816], [1.716, 9.933, 1.471], [4.092, 7.583, 3.073], [6.873, 7.148, 0.232]]}}, "run_times": ["melt and quench on the learned potential PET-MAD-S 1.6 (with VASP's single points, to correct its pressure), 6 runs (99 to 102 atoms): 3,415 to 5,564 s each on 4 vCPUs (AMD EPYC, Intel Xeon).", "r²SCAN+rVV10 relaxation in VASP, 6 runs (99 to 102 atoms): 240 to 689 s each on 16 vCPUs (AMD EPYC).", "r²SCAN response to a field in VASP, 4 runs (99 to 102 atoms): 939 to 1,611 s each on 16 vCPUs (AMD EPYC, Intel Xeon).", "r²SCAN+rVV10 force constants in VASP, 4 runs (99 to 102 atoms): 398 to 575 s each on 16 vCPUs (AMD EPYC, Intel Xeon).", "r²SCAN+rVV10 elastic constants in VASP, 6 runs (99 to 102 atoms): 619 to 1,048 s each on 16 vCPUs (AMD EPYC, Intel Xeon).", "HSE06 levels in VASP, 4 runs (99 to 102 atoms): 143 to 210 s each on 16 vCPUs (AMD EPYC, Intel Xeon).", "r²SCAN optical spectrum in VASP, 4 runs (99 to 102 atoms): 437 to 616 s each on 16 vCPUs (AMD EPYC, Intel Xeon).", "r²SCAN response to a field in VASP (again, by damped steps, as the Born charges had missed their sum rule) (100 atoms): 1,950 s on 16 vCPUs (AMD EPYC)."]}